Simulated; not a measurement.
{"formula": "Ca3Ag2AuIn3", "space_group": "P-62m", "property": "relaxed structure and formation energy", "method": {"name": "r²SCAN", "program": "dft", "known_error": "On alloys and other crystals with few anions or none in our tests, it missed measured formation enthalpies by 0.05 eV per atom and volumes by 1.5% on average. Its competing phases and elements may have used any of our builds. Put on one zero, their energies agreed within 0.13 meV per atom in nine of ten, but about one magnetic run in fifty ended in another state."}, "notes": ["A learned potential took the relaxation's first steps, and DFT finished it. No distortion of lower symmetry was looked for, except any that an order of spins or orbitals brings, so the crystal may be unstable against one.", "The values with spin–orbit coupling rest on a further run, with no atom moved. All the others leave it out.", "The hull is built from a list of measured and predicted phases of these elements, in the same method. Most of those were relaxed by a learned potential and then loosely by DFT, which in a few left the potential's cell as it was.", "In our tests the cohesive energies of 22 transition metals missed by 0.4 eV per atom on average, and a compound carries its elements' errors in proportion.", "The states at the Fermi level are averaged over about 0.1 eV.", "The formation energy is relative to fcc Ca, fcc Ag, fcc Au and tetragonal In.", "Our list of phases has no other structure of this formula, so none was compared."], "structure": {"cell": {"a": 7.822, "c": 4.115}, "sites": [["Ca", "3f", 0.4013, 0, 0], ["Ag", "2d", "1/3", "2/3", 0.5], ["Au", "1a", 0, 0, 0], ["In", "3g", 0.7432, 0, 0.5]], "relaxed_in": "r²SCAN", "before_relaxation": {"source": "a calculated one from the Open Quantum Materials Database", "space_group": "P-62m", "cell": {"a": 7.868, "c": 4.149}, "sites": [["Ca", "3f", 0.4008, 0, 0], ["Ag", "2d", "1/3", "2/3", 0.5], ["Au", "1a", 0, 0, 0], ["In", "3g", 0.7417, 0, 0.5]]}}, "values": {"formation_energy_eV_per_atom": -0.531, "energy_above_hull_meV_per_atom": 27, "cohesive_energy_eV_per_atom": 3.04, "band_gap_eV": 0.0, "states_at_fermi_level_per_eV_per_atom": 0.55, "unenhanced_sommerfeld_coefficient_mJ_per_K2_per_mol_of_atoms": 1.29, "density_g_per_cm3": 6.68, "volume_Å3_per_atom": 24.22, "magnetic_order": "none", "formation_energy_with_spin_orbit_eV_per_atom": -0.539, "band_gap_with_spin_orbit_eV": 0.0, "states_at_fermi_level_with_spin_orbit_per_eV_per_atom": 0.54, "dimensions_of_bonding": 3, "is_polar": false, "nearest_neighbours_Å": {"Au–In": 2.88, "Ag–In": 2.95, "Ca–Au": 3.14}, "neighbours": {"Ca": "1 Au at 3.14 Å, 4 Ag at 3.15 Å and 6 In (2 at 3.37 and 4 at 3.44 Å)", "Ag": "3 In at 2.95 Å and 6 Ca at 3.15 Å", "Au": "6 In at 2.88 Å and 3 Ca at 3.14 Å", "In": "2 Au at 2.88 Å, 2 Ag at 2.95 Å, 6 Ca (2 at 3.37 and 4 at 3.44 Å) and 2 In at 3.48 Å"}, "lowest_mixture_of_other_formulas": [{"formula": "CaAgIn", "space_group": "Pnma", "share_of_atoms": 0.667, "formation_energy_eV_per_atom": -0.455, "structure_is_by_analogy": true}, {"formula": "CaAuIn", "space_group": "Pnma", "share_of_atoms": 0.333, "formation_energy_eV_per_atom": -0.765, "structure_is_from": "the Materials Project"}], "energy_above_that_mixture_meV_per_atom": 27}, "notes_on_the_results": {"notes": ["No lower state came from starting with parallel or opposed spins."]}, "run_times": {"relaxation_and_ground_state": ["The learned potential PET-MAD, first guess at the structure, which DFT may not use (9 atoms): 9 s on 4 vCPUs (AMD EPYC).", "r²SCAN single point, 10 runs: from 11 s (9 atoms, 200 k-points, light settings) to 2.2 min (18 atoms, 100 k-points, spin-polarised, light settings) on 4 vCPUs (AMD EPYC), summing to 5.1 min.", "r²SCAN single point, 3 runs (18 atoms, spin-polarised, light settings): from 33 s (180 k-points) to 63 s (100 k-points) on 16 vCPUs (AMD EPYC), summing to 2.6 min.", "r²SCAN relaxation (9 atoms, 225 k-points, 5 steps): 20 s on 4 vCPUs (AMD EPYC).", "r²SCAN relaxation (9 atoms, 588 k-points, 8 steps): 23 s on 16 vCPUs (AMD EPYC).", "r²SCAN single point with band energies (9 atoms, 250 k-points, bands at 120 k-points): 17 s on 16 vCPUs (AMD EPYC).", "r²SCAN single point with density of states (9 atoms, 112 k-points, 896-point k-mesh for the density of states): 27 s on 4 vCPUs (AMD EPYC).", "r²SCAN+SOC single point with density of states (9 atoms, 112 k-points, 896-point k-mesh for the density of states): 30 s on 16 vCPUs (AMD EPYC).", "Together these used 84 vCPU-minutes."]}}